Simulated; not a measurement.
{"material": "LaGaO₃/Y₀.₅Bi₀.₅Al₀.₂₅Sc₀.₇₅O₃ on Y₀.₅Bi₀.₅Al₀.₂₅Sc₀.₇₅O₃(001)", "family": "junctions of perovskite oxides", "design": {"substrate": "Y0.5Bi0.5Al0.25Sc0.75O3", "face": "001", "first": "LaGaO3", "second": "Y0.5Bi0.5Al0.25Sc0.75O3"}, "junction": "LaGaO₃/Y₀.₅Bi₀.₅Al₀.₂₅Sc₀.₇₅O₃ on Y₀.₅Bi₀.₅Al₀.₂₅Sc₀.₇₅O₃(001)", "structure": "perovskite", "substrate": "Y₀.₅Bi₀.₅Al₀.₂₅Sc₀.₇₅O₃", "face": "(001)", "method": {"program": "dft", "version": "0.2.0 for most permittivities and relaxations of superlattices", "settings": "PAW at 520 eV. Each layer is relaxed in r²SCAN as a strained bulk crystal. Its band edges are those of a dielectric-dependent hybrid, which is PBE0 with its share of exact exchange set once to the inverse of the layer's electronic permittivity in r²SCAN. r²SCAN adds the shifts from a finer k-mesh and from spin–orbit coupling. The potentials at the atoms of an r²SCAN superlattice line up the two layers, whose middles are held while the interfaces relax, and the barriers are the mean of its two interfaces'."}, "check_against_measurements": {"summary": "The barrier for holes was compared with five measured junctions (Schafranek et al., 2011; Treske et al., 2015; Baniecki et al., 2017; Kim et al., 2019; Hoffmann et al., 2026), which are too few for a verdict. Two of the five are photoemission values that their authors think 0.3 and 0.4 eV too small, and two more junctions were left out since laboratories disagree. Its mean error was 0.58 eV in a value, more than the measured values' mean size of 0.34 eV, and 0.43 eV in a change between two junctions, which beats predicting no change (0.73 eV) only through one of the five. Two barriers calculated as 1.1 eV were measured as 0.16 and 0.30 eV, and one calculated as −0.54 eV as 0.15 eV. HSE06, which hadn't been chosen beforehand, did better on the same five, with 0.37 eV in a value and 0.16 eV in a change. The barrier for electrons did worse than predicting no change, with a mean error of 1.2 eV on six junctions, whose values were derived from valence offsets and gaps, or from tunnelling fits that their authors call underestimates (Kim et al., 2017 and 2019; Cho et al., 2021). Alloys and the gaps are unchecked.", "properties": {"barrier for holes": {"bar": "missed, with too few cases, an error in a change of 0.43 eV, against a bar of 0.35 and 0.73 for predicting no change, and an error in a value of 0.58 eV, against a bar of 0.17", "least_change_taken_as_resolved": "0.75 eV"}}, "failed": {"barrier for electrons": "an error in a change of 0.83 eV, against a bar of 0.13 and 0.27 for predicting no change"}}, "warnings": "An alloy is one small ordered cell, the interfaces are undoped, and the atoms don't vibrate. Whether a layer could be grown, or would relax its strain, separate or take another structure, is untested. Each bulk layer keeps a centre of inversion, so a ferroelectric is calculated unpolarised. The superlattice's free planes can polarise. In five junctions with a titanate, barring their moves in the plane changed the r²SCAN line-up by up to 0.05 eV. Relaxed in the DFT code's r²SCAN, eleven alloys' lattice constants lay from 0.1% below to 0.8% above the interpolated ones, so an alloy's strains can be out by that much. Two B cations in equal amounts are in rock-salt order, whose gap may be far from a random alloy's. The layers share an AO plane at one interface and a BO₂ plane at the other, and the barriers are the mean of the two. Those planes leave no charge even where the cations' valences differ, so any electron gas is left out.", "definitions": "The barrier for electrons is the second layer's conduction edge less the first's, and that for holes is the first's valence edge less the second's. Of the four methods, the last is the result, and the only one that the check against measurements speaks of. The substrate only sets the lattice in the plane. Strain is positive under tension, against a lattice that in an alloy is interpolated linearly between calculated ones.", "barriers_from_the_first_layer_into_the_second_eV": {"r²SCAN": {"electrons": 0.222, "holes": -0.791}, "HSE06": {"electrons": 0.161, "holes": -1.06}, "dielectric-dependent hybrid": {"electrons": 0.143, "holes": -1.125}, "that hybrid with spin–orbit coupling": {"electrons": -0.51, "holes": -1.125}}, "calculated_alignment": "straddling (type I)", "layers": [{"material": "LaGaO₃", "is_an_ordered_model_of_an_alloy": false, "strains_along_the_cell_vectors_in_the_plane_percent": [0.76, 0.76], "principal_strains_in_the_plane_percent": [0.76, 0.76], "strain_along_the_growth_percent": -0.72, "mean_bonds_A": {"Ga–O": 1.987}, "mean_B_O_B_angles_degrees": {"in the plane": 160.0, "across the plane": 156.8}, "electronic_permittivity_r2scan": 4.64, "share_of_exact_exchange": 0.216, "orbitals_of_the_edges_r2scan": {"valence": {"O 2p": 0.933, "La 5p": 0.015, "La 5d": 0.038, "La 4f": 0.009}, "conduction": {"O 2s": 0.249, "O 2p": 0.091, "Ga 4s": 0.512, "La 5s": 0.013, "La 6s": 0.073, "La 5d": 0.053, "La 4f": 0.009}}, "gap_eV": {"r²SCAN": 4.283, "HSE06": 5.312, "dielectric-dependent hybrid": 5.699, "that hybrid with spin–orbit coupling": 5.7}, "structure_before_relaxing_A": {"symbols": ["O", "O", "O", "O", "O", "O", "O", "O", "O", "O", "O", "O", "Ga", "Ga", "Ga", "Ga", "La", "La", "La", "La"], "cell": [[5.551, 0.0, 0.0], [0.0, 5.551, 0.0], [0.0, 0.0, 7.754582]], "positions": [[1.248975, 1.526525, -0.193887], [4.024475, 1.248975, 0.193887], [1.526525, 4.302025, -0.193887], [4.302025, 4.024475, 0.193887], [0.277518, 0.0, 1.938645], [2.497982, 2.7755, 1.938645], [1.248975, 1.526525, 4.071178], [4.024475, 1.248975, 3.683404], [1.526525, 4.302025, 4.071178], [4.302025, 4.024475, 3.683404], [-0.277518, 0.0, 5.815936], [3.053018, 2.7755, 5.815936], [0.0, 0.0, 0.0], [2.7755, 2.7755, 0.0], [0.0, 0.0, 3.877291], [2.7755, 2.7755, 3.877291], [2.7755, 0.0, 1.938645], [0.0, 2.7755, 1.938645], [2.7755, 0.0, 5.815936], [0.0, 2.7755, 5.815936]]}, "structure_after_relaxing_A": {"symbols": ["O", "O", "O", "O", "O", "O", "O", "O", "O", "O", "O", "O", "Ga", "Ga", "Ga", "Ga", "La", "La", "La", "La"], "cell": [[5.551, 0.0, 0.0], [0.0, 5.551, 0.0], [0.0, 0.0, 7.733661]], "positions": [[1.257078, 1.521902, 7.442405], [4.032578, 1.253598, 0.291256], [1.518422, 4.297402, 7.442405], [4.293922, 4.029098, 0.291256], [0.393078, 0.056605, 1.933415], [2.382422, 2.832105, 1.933415], [1.257078, 1.521902, 4.158086], [4.032578, 1.253598, 3.575574], [1.518422, 4.297402, 4.158086], [4.293922, 4.029098, 3.575574], [5.157922, -0.056605, 5.800245], [3.168578, 2.718895, 5.800245], [0.0, -0.0, 0.0], [2.7755, 2.7755, 0.0], [0.0, 0.0, 3.86683], [2.7755, 2.7755, 3.86683], [2.805535, -0.124041, 1.933415], [-0.030035, 2.651459, 1.933415], [2.745465, 0.124041, 5.800245], [0.030035, 2.899541, 5.800245]]}}, {"material": "Y₀.₅Bi₀.₅Al₀.₂₅Sc₀.₇₅O₃", "is_an_ordered_model_of_an_alloy": true, "strains_along_the_cell_vectors_in_the_plane_percent": [0.0, 0.0], "principal_strains_in_the_plane_percent": [0.0, 0.0], "strain_along_the_growth_percent": 0.25, "mean_bonds_A": {"Al–O": 1.961, "Sc–O": 2.096}, "mean_B_O_B_angles_degrees": {"in the plane": 145.2, "across the plane": 143.4}, "electronic_permittivity_r2scan": 5.1, "share_of_exact_exchange": 0.196, "orbitals_of_the_edges_r2scan": {"valence": {"O 2p": 0.796, "Y 4d": 0.014, "Bi 6s": 0.176, "Bi 6p": 0.008}, "conduction": {"O 2s": 0.096, "O 2p": 0.122, "Al 3p": 0.024, "Sc 4s": 0.007, "Sc 3d": 0.218, "Y 5s": 0.024, "Y 4d": 0.039, "Bi 6p": 0.463}}, "gap_eV": {"r²SCAN": 3.713, "HSE06": 4.413, "dielectric-dependent hybrid": 4.718, "that hybrid with spin–orbit coupling": 4.065}, "structure_before_relaxing_A": {"symbols": ["O", "O", "O", "O", "O", "O", "O", "O", "O", "O", "O", "O", "Al", "Sc", "Sc", "Sc", "Y", "Bi", "Y", "Bi"], "cell": [[5.551, 0.0, 0.0], [0.0, 5.551, 0.0], [0.0, 0.0, 7.85]], "positions": [[1.248975, 1.526525, -0.196257], [4.024475, 1.248975, 0.196257], [1.526525, 4.302025, -0.196257], [4.302025, 4.024475, 0.196257], [0.277539, 0.0, 1.9625], [2.497961, 2.7755, 1.9625], [1.248975, 1.526525, 4.121257], [4.024475, 1.248975, 3.728743], [1.526525, 4.302025, 4.121257], [4.302025, 4.024475, 3.728743], [-0.277539, 0.0, 5.8875], [3.053039, 2.7755, 5.8875], [0.0, 0.0, 0.0], [2.7755, 2.7755, 0.0], [0.0, 0.0, 3.925], [2.7755, 2.7755, 3.925], [2.7755, 0.0, 1.9625], [0.0, 2.7755, 1.9625], [2.7755, 0.0, 5.8875], [0.0, 2.7755, 5.8875]]}, "structure_after_relaxing_A": {"symbols": ["O", "O", "O", "O", "O", "O", "O", "O", "O", "O", "O", "O", "Al", "Sc", "Sc", "Sc", "Y", "Bi", "Y", "Bi"], "cell": [[5.551, 0.0, 0.0], [0.0, 5.551, 0.0], [-0.005806, 0.005143, 7.869407]], "positions": [[1.070058, 1.571548, 7.444441], [3.944488, 1.053765, 0.435599], [1.600707, 4.502378, 7.433808], [4.475136, 3.984595, 0.424966], [0.631541, 0.142626, 1.856538], [2.182754, 3.049957, 1.950086], [1.103122, 1.668672, 4.447239], [3.794738, 1.0321, 3.48463], [1.750456, 4.524043, 4.384777], [4.442072, 3.88747, 3.422168], [4.913653, -0.137483, 6.012869], [3.36244, 2.506186, 5.919321], [0.0, 0.0, 0.0], [2.7755, 2.7755, 0.0], [-0.002903, 0.002571, 3.934704], [2.772597, 2.778071, 3.934704], [2.845094, -0.270783, 1.940447], [-0.068901, 2.539249, 1.901692], [2.7001, 0.275925, 5.92896], [0.063095, 3.016894, 5.967716]]}}], "superlattice": {"thicknesses_A": {"LaGaO₃": 21.3, "Y₀.₅Bi₀.₅Al₀.₂₅Sc₀.₇₅O₃": 25.6}, "atoms_held": [1, 3, 6, 8, 11, 14, 17, 20, 23, 26, 29, 31, 34, 36, 39, 42, 45, 48, 51, 53, 56, 59, 63, 66, 70, 73, 76, 79, 82, 85, 89, 92, 95, 98, 102, 105, 108, 111, 115, 118], "structure_before_relaxing_A": {"symbols": ["O", "O", "O", "O", "O", "O", "O", "O", "O", "O", "O", "O", "O", "O", "O", "O", "O", "O", "O", "O", "O", "O", "O", "O", "O", "O", "O", "O", "O", "O", "O", "O", "O", "Ga", "Ga", "Ga", "Ga", "Ga", "Ga", "Ga", "Ga", "Ga", "Ga", "Ga", "La", "La", "La", "La", "La", "La", "La", "La", "La", "La", "La", "O", "O", "O", "O", "O", "O", "O", "O", "O", "O", "O", "O", "O", "O", "O", "O", "O", "O", "O", "O", "O", "O", "O", "O", "O", "O", "O", "O", "O", "O", "O", "O", "O", "O", "O", "O", "O", "O", "O", "Al", "Al", "Al", "Sc", "Sc", "Sc", "Sc", "Sc", "Sc", "Sc", "Sc", "Sc", "Sc", "Y", "Y", "Y", "Bi", "Bi", "Bi", "Y", "Y", "Y", "Y", "Bi", "Bi", "Bi"], "cell": [[5.551, 0.0, 0.0], [0.0, 5.551, 0.0], [-0.01887, 0.016715, 46.84314]], "positions": [[1.238208, 1.538617, 46.551885], [1.257078, 1.521902, 7.442405], [1.257078, 1.521902, 15.176066], [4.032578, 1.253598, 8.024917], [4.032578, 1.253598, 15.758578], [1.499553, 4.314117, 46.551885], [1.518422, 4.297402, 7.442405], [1.518422, 4.297402, 15.176066], [4.293922, 4.029098, 8.024917], [4.293922, 4.029098, 15.758578], [0.393078, 0.056605, 1.933415], [0.393078, 0.056605, 9.667076], [0.393078, 0.056605, 17.400737], [2.382422, 2.832105, 1.933415], [2.382422, 2.832105, 9.667076], [2.382422, 2.832105, 17.400737], [1.257078, 1.521902, 4.158086], [1.257078, 1.521902, 11.891747], [1.257078, 1.521902, 19.625408], [4.032578, 1.253598, 3.575574], [4.032578, 1.253598, 11.309235], [4.032578, 1.253598, 19.042896], [1.518422, 4.297402, 4.158086], [1.518422, 4.297402, 11.891747], [1.518422, 4.297402, 19.625408], [4.293922, 4.029098, 3.575574], [4.293922, 4.029098, 11.309235], [4.293922, 4.029098, 19.042896], [5.157922, 5.494395, 5.800245], [5.157922, 5.494395, 13.533906], [3.168578, 2.718895, 5.800245], [3.168578, 2.718895, 13.533906], [3.168578, 2.718895, 21.267567], [0.0, 0.0, 0.0], [0.0, 5.551, 7.733661], [0.0, 5.551, 15.467322], [2.7755, 2.7755, 7.733661], [2.7755, 2.7755, 15.467322], [0.0, 5.551, 3.86683], [0.0, 5.551, 11.600491], [0.0, 5.551, 19.334152], [2.7755, 2.7755, 3.86683], [2.7755, 2.7755, 11.600491], [2.7755, 2.7755, 19.334152], [2.805535, 5.426959, 1.933415], [2.805535, 5.426959, 9.667076], [2.805535, 5.426959, 17.400737], [5.520965, 2.651459, 1.933415], [5.520965, 2.651459, 9.667076], [5.520965, 2.651459, 17.400737], [2.745465, 0.124041, 5.800245], [2.745465, 0.124041, 13.533906], [0.030035, 2.899541, 5.800245], [0.030035, 2.899541, 13.533906], [0.030035, 2.899541, 21.267567], [1.074412, 1.567691, 22.809953], [1.068606, 1.572834, 30.67936], [1.0628, 1.577977, 38.548767], [3.943036, 1.055051, 23.670518], [3.93723, 1.060194, 31.539925], [3.931424, 1.065337, 39.409332], [3.944488, 1.053765, 0.435599], [1.605061, 4.498521, 22.79932], [1.599255, 4.503664, 30.668727], [1.593449, 4.508807, 38.538134], [4.473684, 3.985881, 23.659885], [4.467878, 3.991024, 31.529292], [4.462072, 3.996167, 39.398699], [4.475136, 3.984595, 0.424966], [0.630089, 0.143912, 25.091457], [0.624283, 0.149055, 32.960864], [0.618477, 0.154198, 40.830271], [2.181302, 3.051243, 25.185005], [2.175496, 3.056386, 33.054412], [2.16969, 3.061529, 40.923819], [1.10167, 1.669958, 27.682158], [1.095864, 1.675101, 35.551565], [1.090058, 1.680244, 43.420972], [3.793286, 1.033386, 26.719549], [3.78748, 1.038529, 34.588956], [3.781674, 1.043672, 42.458363], [1.749004, 4.525329, 27.619696], [1.743198, 4.530472, 35.489103], [1.737392, 4.535615, 43.35851], [4.44062, 3.888756, 26.657087], [4.434814, 3.893899, 34.526494], [4.429008, 3.899042, 42.395901], [4.918007, 5.40966, 21.378381], [4.912201, 5.414803, 29.247788], [4.906395, 5.419946, 37.117195], [4.900589, 5.425089, 44.986602], [3.360988, 2.507472, 29.15424], [3.355182, 2.512615, 37.023647], [3.349376, 2.517758, 44.893054], [-0.001452, 5.552286, 23.234919], [-0.007258, 5.557429, 31.104326], [-0.013064, 5.562572, 38.973733], [2.774048, 2.776786, 23.234919], [2.768242, 2.781929, 31.104326], [2.762436, 2.787072, 38.973733], [2.7755, 2.7755, -0.0], [-0.004355, 5.554857, 27.169623], [-0.010161, 5.56, 35.03903], [-0.015967, 5.565143, 42.908437], [2.771145, 2.779357, 27.169623], [2.765339, 2.7845, 35.03903], [2.759533, 2.789643, 42.908437], [2.843642, 5.281503, 25.175366], [2.837836, 5.286646, 33.044773], [2.83203, 5.291789, 40.91418], [5.480647, 2.540535, 25.136611], [5.474841, 2.545678, 33.006018], [5.469035, 2.550821, 40.875425], [2.704454, 0.272068, 21.294472], [2.698648, 0.277211, 29.163879], [2.692842, 0.282354, 37.033286], [2.687036, 0.287497, 44.902693], [0.061643, 3.01818, 29.202635], [0.055837, 3.023323, 37.072042], [0.050031, 3.028466, 44.941449]]}, "structure_after_relaxing_A": {"symbols": ["O", "O", "O", "O", "O", "O", "O", "O", "O", "O", "O", "O", "O", "O", "O", "O", "O", "O", "O", "O", "O", "O", "O", "O", "O", "O", "O", "O", "O", "O", "O", "O", "O", "Ga", "Ga", "Ga", "Ga", "Ga", "Ga", "Ga", "Ga", "Ga", "Ga", "Ga", "La", "La", "La", "La", "La", "La", "La", "La", "La", "La", "La", "O", "O", "O", "O", "O", "O", "O", "O", "O", "O", "O", "O", "O", "O", "O", "O", "O", "O", "O", "O", "O", "O", "O", "O", "O", "O", "O", "O", "O", "O", "O", "O", "O", "O", "O", "O", "O", "O", "O", "Al", "Al", "Al", "Sc", "Sc", "Sc", "Sc", "Sc", "Sc", "Sc", "Sc", "Sc", "Sc", "Y", "Y", "Y", "Bi", "Bi", "Bi", "Y", "Y", "Y", "Y", "Bi", "Bi", "Bi"], "cell": [[5.551, 0.0, 0.0], [0.0, 5.551, 0.0], [-0.01887, 0.016715, 46.84314]], "positions": [[1.093377, 1.618723, 46.430535], [1.257078, 1.521902, 7.442405], [1.257405, 1.519152, 15.186626], [4.032578, 1.253598, 8.024917], [4.026947, 1.248776, 15.764824], [1.622687, 4.526302, 46.418243], [1.518422, 4.297402, 7.442405], [1.514072, 4.289343, 15.176564], [4.293922, 4.029098, 8.024917], [4.293376, 4.020458, 15.75934], [0.43984, 0.084005, 1.93435], [0.393078, 0.056605, 9.667076], [0.397706, 0.05686, 17.424674], [2.370193, 2.844549, 1.980899], [2.382422, 2.832105, 9.667076], [2.37563, 2.853116, 17.431018], [1.274831, 1.499475, 4.191104], [1.257078, 1.521902, 11.891747], [1.233386, 1.547192, 19.673582], [4.047733, 1.25577, 3.604129], [4.032578, 1.253598, 11.309235], [3.98936, 1.198992, 19.037753], [1.507422, 4.280717, 4.197038], [1.518422, 4.297402, 11.891747], [1.628309, 4.410218, 19.72117], [4.295048, 4.029785, 3.597175], [4.293922, 4.029098, 11.309235], [4.377655, 3.969693, 19.039164], [5.156208, 5.49198, 5.811288], [5.157922, 5.494395, 13.533906], [3.172743, 2.719568, 5.813356], [3.168578, 2.718895, 13.533906], [3.203703, 2.584383, 21.230366], [-0.041657, 0.013397, -0.066644], [0.0, 5.551, 7.733661], [-0.000542, 5.539945, 15.480905], [2.7755, 2.7755, 7.733661], [2.774261, 2.77374, 15.472603], [0.014042, 5.536524, 3.878834], [0.0, 5.551, 11.600491], [-0.021646, 5.570348, 19.394365], [2.770899, 2.77415, 3.897125], [2.7755, 2.7755, 11.600491], [2.795876, 2.794632, 19.348404], [2.813895, 5.418454, 1.986457], [2.805535, 5.426959, 9.667076], [2.800447, 5.411794, 17.424957], [5.523389, 2.597378, 1.991963], [5.520965, 2.651459, 9.667076], [5.5158, 2.617057, 17.387325], [2.751879, 0.119337, 5.818115], [2.745465, 0.124041, 13.533906], [0.029042, 2.894525, 5.816107], [0.030035, 2.899541, 13.533906], [0.0362, 3.001769, 21.242557], [1.133937, 1.543553, 22.812132], [1.068606, 1.572834, 30.67936], [1.062858, 1.575784, 38.535645], [3.985697, 1.080686, 23.59682], [3.93723, 1.060194, 31.539925], [3.925505, 1.066785, 39.388202], [3.964738, 1.131561, 0.357213], [1.605752, 4.500657, 22.759648], [1.599255, 4.503664, 30.668727], [1.590408, 4.508252, 38.527049], [4.493725, 3.997548, 23.589791], [4.467878, 3.991024, 31.529292], [4.454679, 3.997076, 39.381875], [4.468733, 3.952408, 0.336773], [0.640817, 0.141638, 25.080582], [0.624283, 0.149055, 32.960864], [0.612803, 0.150418, 40.799924], [2.182328, 3.081524, 25.16362], [2.175496, 3.056386, 33.054412], [2.154795, 3.068911, 40.901881], [1.106134, 1.675227, 27.670617], [1.095864, 1.675101, 35.551565], [1.090223, 1.677406, 43.411289], [3.800439, 1.05457, 26.668639], [3.78748, 1.038529, 34.588956], [3.777861, 1.06163, 42.406], [1.733611, 4.520886, 27.634304], [1.743198, 4.530472, 35.489103], [1.726945, 4.54225, 43.333853], [4.431433, 3.910383, 26.615621], [4.434814, 3.893899, 34.526494], [4.415734, 3.907482, 42.353797], [4.979442, 5.466474, 21.328997], [4.906579, 5.415568, 29.237188], [4.906395, 5.419946, 37.117195], [4.869342, 5.416219, 44.875989], [3.360555, 2.510372, 29.14343], [3.355182, 2.512615, 37.023647], [3.360049, 2.522508, 44.842684], [0.053846, 5.570865, 23.221377], [-0.007258, 5.557429, 31.104326], [-0.01614, 5.565253, 38.958001], [2.751901, 2.782581, 23.209506], [2.768242, 2.781929, 31.104326], [2.753559, 2.786333, 38.96121], [2.809902, 2.812378, -0.038617], [-0.00052, 5.566715, 27.149115], [-0.010161, 5.56, 35.03903], [-0.022486, 5.573694, 42.85234], [2.771112, 2.793195, 27.152294], [2.765339, 2.7845, 35.03903], [2.745663, 2.799371, 42.875138], [2.866408, 5.30445, 25.114858], [2.837836, 5.286646, 33.044773], [2.824412, 5.294395, 40.883094], [5.479317, 2.567079, 25.105116], [5.474841, 2.545678, 33.006018], [5.450074, 2.560526, 40.853187], [2.702599, 0.28257, 21.23957], [2.692514, 0.281419, 29.162957], [2.692842, 0.282354, 37.033286], [2.663512, 0.313699, 44.860652], [0.068453, 3.026524, 29.195671], [0.055837, 3.023323, 37.072042], [0.031377, 3.037489, 44.926056]]}}, "run_times": ["r²SCAN relaxation of a strained layer in the DFT code, 4 runs (20 atoms): 51 to 148 s each on 16 vCPUs (Intel Xeon).", "r²SCAN bands and permittivity of a strained layer in the DFT code, 2 runs (20 atoms): 77 to 202 s each on 16 vCPUs (AMD EPYC, Intel Xeon).", "r²SCAN, HSE06, dielectric-dependent hybrid and spin–orbit levels of a strained layer in the DFT code, 2 runs (20 atoms): 190 to 229 s each on 16 vCPUs (Intel Xeon).", "r²SCAN relaxation of the superlattice (120 atoms): 260 s on 16 vCPUs (Intel Xeon)."]}